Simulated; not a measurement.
{"formula": "Ba2Pd3AgIn4", "space_group": "P-4m2", "property": "surface energy and work function", "of": {"face": "(0 0 1)", "terminations": ["half a plane of Ba, with In at 1.25 Å beneath it as cut", "half a plane of Ba, with Pd at 1.46 Å beneath it as cut"]}, "method": {"name": "r²SCAN on a slab", "program": "dft", "known_error": "In our r²SCAN tests, work functions were 0.2 eV too low on average and up to 0.7 (37 faces of 16 crystals), and five elements' mean surface energies within 21% of measurement; compounds' are untested."}, "notes": ["The surface stress is rough: in our test on one face of a metal, it went from 0.8 to 1.9 N/m with the mesh and the thickness.", "The cut leaves half of one plane on each side, and a face that ends in a whole plane can have very different values.", "The cut breaks 18.7 Ba–In (3.66 to 3.82 Å), 12.5 Ba–Pd (3.53 to 3.76 Å), 4.2 Ba–Ag (3.53 Å) and 4.2 Pd–In (2.71 Å) bonds per nm², for the two new faces together.", "The slab's two sides differ, so its energy and stress are their means, and any pair of numbers is in the order of the terminations.", "The slab is bare and stoichiometric. A learned potential (PET-OMat) chose its cut and starting positions, from which r²SCAN relaxed it, with its middle held. A reconstruction may have been missed, and no other thickness was tried."], "structure": {"cell": {"a": 4.899, "c": 10.514}, "sites": [["Ba", "2g", 0, 0.5, 0.2414], ["Pd", "1a", 0, 0, 0], ["Pd", "2g", 0, 0.5, 0.6203], ["Ag", "1b", 0.5, 0.5, 0], ["In", "1c", 0.5, 0.5, 0.5], ["In", "1d", 0, 0, 0.5], ["In", "2g", 0, 0.5, 0.8777]], "relaxed_in": "r²SCAN", "starting_structure": "a calculated one from the Alexandria database", "slab": {"atoms": 20, "thickness_A": 10.5, "surface_cell": {"a": 6.93, "b": 6.93, "gamma": 90.0}}}, "values": {"mean_surface_energy_J_per_m2": 0.83, "work_function_eV": [2.3, 2.13], "mean_tensile_surface_stress_averaged_over_directions_N_per_m": 0.6, "outer_atoms_move_out_from_slab_middle_A": [{"Ba": -0.15}, {"Ba": -0.24}]}, "ground_state": {"method": "r²SCAN", "program": "dft", "energy_above_hull_meV_per_atom": 28, "magnetic_order": "none"}, "notes_on_the_results": {"notes": ["Another cut of this face gives 0.82 J/m², as the mean of its two sides."]}, "run_times": {"this_property": ["The learned potential PET-OMat, first guess at the structure, which DFT may not use (10 atoms): 9 s on 4 vCPUs (AMD EPYC).", "The learned potential PET-OMat, screening and relaxations of candidate slabs, 3 runs (at most 112 atoms): from 33 s (1 face) to 5.8 min (12 faces) on 16 vCPUs (AMD EPYC), summing to 6.9 min.", "r²SCAN relaxation in a fixed cell, 4 runs (cell with vacuum): from 18 s (10 atoms, 64 k-points, 4 steps) to 3.6 min (40 atoms, 18 k-points, 4 steps) on 16 vCPUs (Intel Xeon), summing to 6.4 min.", "r²SCAN single point, 7 runs: from 34 s (10 atoms, 1,008 k-points) to 3.0 min (30 atoms, 72 k-points, cell with vacuum) on 16 vCPUs, summing to 9.1 min.", "r²SCAN single point (10 atoms, 144 k-points, cell with vacuum): 76 s on 4 vCPUs (Intel Xeon).", "Together these used 6.1 vCPU-hours.", "These runs were for 4 cuts of its faces together."]}}